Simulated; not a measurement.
{"formula": "Pd2PtAg2Au2", "space_group": "C2/m", "property": "Mössbauer parameters", "of": {"nucleus": "197Au"}, "method": {"name": "r²SCAN", "program": "dft", "known_error": "Those of linear gold(I) were 11 to 38% too small, and those of square-planar gold(III) up to 1.9 mm/s off, most of all where the measured one is near zero."}, "notes": ["Spin–orbit coupling is left out, which can move the gradients at and beside Pt and Au. In our tests it moved some heavy elements' by next to nothing, and Bi's in Bi₂Se₃ by over half."], "values": {"sites": {"Au": {"isomer_shift_mm_per_s": null, "quadrupole_splitting_mm_per_s": -0.55, "Vzz_1e21_V_per_m2": -5.2, "asymmetry": 0.17, "Vzz_axis": "along its bonds to Pd and Pt"}}}, "structure": {"cell": {"a": 8.921, "b": 4.076, "c": 6.344, "beta": 98.57}, "sites": [["Pd", "4i", 0.283, 0, 0.8611], ["Pt", "2a", 0, 0, 0], ["Ag", "4i", 0.4308, 0, 0.2798], ["Au", "4i", 0.1443, 0, 0.423]], "relaxed_in": "r²SCAN", "starting_structure": "a calculated one from the Alexandria database"}, "ground_state": {"method": "r²SCAN", "program": "dft", "energy_above_hull_meV_per_atom": 39, "magnetic_order": "none"}, "notes_on_the_results": {"notes": ["The parameters are for atoms at rest. Velocities are for the γ ray of 77.3 keV. The splitting has the sign of eQVzz, for the ground level's tabulated quadrupole moment Q of +547 mb (Stone, IAEA, INDC(NDS)-0833, 2021).", "At Au the isomer shift comes out as +0.34 mm/s.", "By Löwdin's projections in the DFT code, Au's d orbitals hold 9.77 electrons, and dxy + dx²−y² − (dxz + dyz)/2 − dz² is +0.02, with z along the axis of Vzz. These counts move charge from anions to cations, so they compare only between sites with like neighbours, and to about 0.03 electron. A positive imbalance makes Vzz more positive, but uneven p orbitals, which aren't counted, often outweigh it.", "The isomer shift is against a source in Pt, from the density at the nucleus by a straight line that is fitted to the measured shifts of 12 sites. It misses those by nearly a fifth of their range, so the shift isn't given as a value."]}, "run_times": {"this_property": ["r²SCAN single point with electric field gradients (7 atoms, 3,520 k-points): 38 s on 16 vCPUs (Intel Xeon).", "r²SCAN single point with electric field gradients on a coarser k-mesh as a check (7 atoms, 1,600 k-points): 2.5 min on 4 vCPUs (Intel Xeon).", "r²SCAN single point (7 atoms, 784 k-points): 15 s on 16 vCPUs (AMD EPYC).", "Together these used 24 vCPU-minutes."]}}